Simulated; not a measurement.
{"material": "amorphous Ge₂₃Sn₁₄Te₃₂Se₃₁", "family": "infrared chalcogenide glasses", "design": {"base": "Te", "second": "Se", "second_percent": 31, "third": "Sn", "third_percent": 14, "fourth": "Ge", "fourth_percent": 23}, "nominal_atomic_percent": {"Ge": 23.0, "Se": 31.0, "Sn": 14.0, "Te": 32.0}, "method": "A learned potential (a NEP) cooled 6 melts of about 100 atoms (starting temperature 1200 K) at 0.7 K/ps, under 0.3 GPa, and another, PET-MAD, annealed them. r²SCAN+rVV10 then relaxed each glass's atoms and volume at 0 K. The melts were cooled under a load, which was chosen to bring six trial glasses near their measured densities. So fast a quench leaves more disorder than a real glass has, and the composition may really crystallise or unmix. VASP then calculated the cells in r²SCAN+rVV10 at one k-point, without spin. A cell counts as relaxed if no force is over 0.15 eV/Å. A learned potential proposes how the ions follow a strain or a field, and directions in which it slides are pinned. That can leave one cell's modulus a fifth too high. The moduli are Voigt's averages, an upper bound. Neighbours are counted within 0.4 Å of the sum of their covalent radii but not across four-membered rings, and their means are over the atoms. The mean bond length averages each kind of bond's median. The formation energy is from the elements' crystals and molecules, whose runs had their own cutoff and k-meshes, with no correction. The electrons' responses are plain r²SCAN's. The spectrum is of independent electrons on a finer mesh, with the empty bands raised by HSE06's shift. Tauc's line is fitted where α is 100,000 to 400,000 per cm. The index is at 1550 nm, from that spectrum alone. The index leaves out the defects' absorption, below the Tauc gap or under 0.25 eV in r²SCAN. A nearly gapless cell's index can be a fifth from the others'.", "check_against_measurements": {"summary": "Against measurements on chalcogenide films and glasses, this method's mean error, and its root-mean-square error in a change, were: density 3% low and 4% (32 cases, and 1 with no value); Young's modulus 14% low and 20% (32 cases); index 7% high and 11% (18 cases); dielectric constant κ 4% high and 24% (8 cases, and 2 with no value); Tauc gap 22% low and 29% (27 cases). Over amorphous materials of all sorts, they were 1% high and 2% for 50 bond lengths, and 1% high and 13% for 53 coordination numbers. Between like materials the Tauc gap did no better than predicting no change. There were too few cases to judge dielectric constant κ. No formation energy or thermal conductivity was compared.", "properties": {"density": {"bar": "met", "least_change_taken_as_resolved": "10%"}, "Young's modulus": {"bar": "missed, with an error in a change of 20%, against a bar of 13% and 44% for predicting no change", "least_change_taken_as_resolved": "22%"}, "refractive index": {"bar": "missed, with an error in a change of 11%, against a bar of 3.5% and 22% for predicting no change", "least_change_taken_as_resolved": "13%"}, "mean bond length": {"bar": "missed, with an error in a change of 2.7% among films, against a bar of 2% and 22% for predicting no change", "least_change_taken_as_resolved": "4%"}, "mean coordination number": {"bar": "missed, with an error in a change of 13% (15% among films), against a bar of 10% and 69% for predicting no change", "least_change_taken_as_resolved": "17%"}}, "failed": {"Tauc gap, between like materials": "an error in a change of 29%, against a bar of 9% and 24% for predicting no change"}}, "remarks": ["Tauc's line is fitted to the cells' mean r²SCAN spectrum of independent electrons, raised by that much, where α is 100,000 to 400,000 cm⁻¹."], "caution": "Some of these results are doubtful; see the notes after them.", "density_g_per_cm3": {"mean": 5.225, "standard_error": 0.033, "cells": 6}, "youngs_modulus_gpa": {"mean": 20.52, "standard_error": 0.765, "cells": 6}, "refractive_index": {"mean": 3.808, "standard_error": 0.086, "cells": 4}, "static_dielectric_constant": {"mean": 23.759, "standard_error": 1.255, "cells": 4}, "tauc_gap_ev": {"mean": 0.702, "standard_error": 0.059, "cells": 4}, "mean_coordination": {"mean": 2.757, "standard_error": 0.022, "cells": 6}, "mean_bond_length_angstrom": {"mean": 2.647, "standard_error": 0.002, "cells": 6}, "formation_energy_ev_per_atom": {"mean": -0.126, "standard_error": 0.002, "cells": 6}, "reuss_lower_bound_on_youngs_modulus_gpa": 17.518, "neighbours": {"Ge": {"Ge": {"number": 0.13, "median_distance_angstrom": 2.53}, "Se": {"number": 2.029, "median_distance_angstrom": 2.399}, "Te": {"number": 1.609, "median_distance_angstrom": 2.633}}, "Se": {"Ge": {"number": 1.505, "median_distance_angstrom": 2.399}, "Sn": {"number": 0.694, "median_distance_angstrom": 2.805}, "Te": {"number": 0.091, "median_distance_angstrom": 2.649}}, "Sn": {"Ge": {"number": 0.024, "median_distance_angstrom": 2.857}, "Se": {"number": 1.536, "median_distance_angstrom": 2.805}, "Te": {"number": 1.536, "median_distance_angstrom": 2.994}}, "Te": {"Ge": {"number": 1.156, "median_distance_angstrom": 2.633}, "Se": {"number": 0.089, "median_distance_angstrom": 2.649}, "Sn": {"number": 0.672, "median_distance_angstrom": 2.994}, "Te": {"number": 0.406, "median_distance_angstrom": 2.848}}}, "spectrum": {"note": "Near and below the gap it includes the defect states that so fast a quench leaves.", "photon_energy_ev": [0.2, 0.7, 1.2, 1.7, 2.2, 2.7, 3.2, 3.7], "epsilon_2": [0.0, 1.024, 4.575, 7.071, 9.15, 10.675, 11.589, 12.175]}, "notes_on_the_results": {"remarks": ["Cell 3's response to a field is kept, but is doubtful. Its gap in r²SCAN is under 0.25 eV on the spectrum's finer mesh, and defect levels often inflate such a cell's ε∞, which here is 13.1.", "Where a cell's gap on that mesh is over 0.25 eV, ε∞ is 13.1, 10.8, 12.5.", "HSE06's highest filled and lowest empty levels at Γ, which may be a defect's, lie 0.73, 1.00, 0.59, 0.70 eV apart in the cells. It puts the six levels on each side of the gap 0.35 eV further apart, on average, than r²SCAN does.", "The cells' own indices are 3.884, 3.546, 3.873, 3.924, and those cells' mean density is 5.231 g/cm³.", "These cells' mean spectrum absorbs at the index's wavelength (α is about 20,000 cm⁻¹), so that figure is the real part."]}, "run_times": ["melt and quench on a learned NEP in LAMMPS, and an anneal on PET-MAD-S 1.6, 6 runs (100 atoms): 1,200 to 1,234 s each on 4 vCPUs (AMD EPYC).", "r²SCAN+rVV10 relaxation in VASP, 6 runs (100 atoms): 455 to 1,556 s each on 16 vCPUs (AMD EPYC, Intel Xeon).", "r²SCAN response to a field in VASP, 4 runs (100 atoms): 1,786 to 3,167 s each on 16 vCPUs (AMD EPYC, Intel Xeon).", "r²SCAN+rVV10 force constants in VASP, 4 runs (100 atoms): 485 to 756 s each on 16 vCPUs (AMD EPYC, Intel Xeon).", "r²SCAN+rVV10 elastic constants in VASP, 6 runs (100 atoms): 854 to 1,891 s each on 16 vCPUs (AMD EPYC, Intel Xeon).", "HSE06 levels in VASP, 4 runs (100 atoms): 171 to 296 s each on 16 vCPUs (AMD EPYC, Intel Xeon).", "r²SCAN optical spectrum in VASP, 4 runs (100 atoms): 497 to 714 s each on 16 vCPUs (AMD EPYC, Intel Xeon)."]}